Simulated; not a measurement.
{"formula": "CaIrGaSn", "space_group": "Amm2", "property": "optical response and colour of a metal", "method": {"name": "r²SCAN", "program": "dft", "known_error": "In our tests on 21 metals, its reflectance near 633 nm missed the measured one by 4 percentage points in the median, but by 19 to 28 in copper, TiN and AuAl₂, and in an earlier test by 38 in VN."}, "notes": ["The spectrum is that of independent particles, without local fields or spin–orbit coupling. The free electrons' damping isn't calculated, but taken as 0.1 eV. The transitions between bands are smeared by 0.1 eV, and their lifetimes, which would smooth peaks and dips, are left out.", "A reflectance is a flat surface's at normal incidence, and the colour is that of its mirror reflection in daylight. They and ε are means over polarisations. The film is free-standing and has that mean ε, and the sunlight is AM1.5G. The sphere is far smaller than the wavelength, and a value for a range is a mean over photon energy.", "The lowest plasmon is taken as the first energy at which ε₁ rises through zero with an ε₂ under 2, or under 5 if that zero is sharp. The strongest peak of energy loss can lie far higher. Over 8 eV ε₁ often grazes zero, so the plasmon can be many eV wide, and another zero could have counted. Its energy hasn't been tested against measurement."], "structure": {"cell": {"a": 7.374, "b": 4.241, "c": 10.636}, "sites": [["Ca", "2a", 0, 0, 0], ["Ca", "2b", 0.5, 0, 0.1306], ["Ir", "2a", 0, 0, 0.2685], ["Ir", "2b", 0.5, 0, 0.8418], ["Ga", "4c", 0.1925, 0, 0.7184], ["Sn", "4c", 0.2954, 0, 0.4146]], "relaxed_in": "r²SCAN", "starting_structure": "a calculated one from the Open Quantum Materials Database"}, "values": {"unscreened_plasma_energy_of_free_electrons_eV": 4.35, "least_unscreened_plasma_energy_over_polarisations_eV": 3.17, "polarisation_of_plasmon_and_onset": "along b", "lowest_plasmon_eV": 14.15, "interband_onset_eV": null, "reflectance_percent": {"450 nm": 42, "550 nm": 45, "633 nm": 54, "650 nm": 55}, "permittivity_at_633_nm": {"ε1": -2.5, "ε2": 13}, "interband_ε2": {"0.5 eV": 50, "0.75 eV": 39, "1 eV": 24, "1.25 eV": 19, "1.5 eV": 19, "2 eV": 13, "3 eV": 10, "5 eV": 7.1}, "plasmonic_quality_−ε1/ε2_at_633_nm": 0.19, "colour_CIELAB": {"L*": 74, "a*": 5, "b*": 6, "C*": 8}, "sunlight_absorbed_by_an_opaque_piece_percent": 44, "daylight_through_a_10_nm_film_percent": 36, "width_of_hyperbolic_range_eV": 0.0, "absorption_of_a_small_sphere_in_water_um2_per_um3": {"400 to 700 nm": 20, "700 to 1350 nm": 6.3}, "mean_interband_ε2_from_800_to_2500_nm": 29}, "ground_state": {"method": "r²SCAN", "program": "dft", "energy_above_hull_meV_per_atom": 24, "magnetic_order": "none"}, "notes_on_the_results": {"notes": ["The free electrons' plasma energy is 4.35 eV (4.3 along a, 5.3 along b and 3.2 along c). The plasmon is given for light polarised along b, where the crystal conducts best. That polarisation's ε₁ first rises through zero at 2.35 eV, but with an ε₂ of 8.8 that is too damped to count as a plasmon. The lowest zero that is sharp, or has little loss, is the plasmon at 14.15 eV.", "For light polarised along b, the ε₂ of the transitions between bands is already over 1 at 0.3 eV, the lowest energy that is looked at, so no onset is given. A clear window, in which it stays under 1 just above the plasmon, is looked for only where the plasmon lies under 5 eV.", "At 633 nm, by axis, ε is −4.1 + 13i along a, −8.8 + 12i along b and 5.5 + 16i along c. Depending on the polarisation, it reflects 54% along a, 64% along b and 45% along c, a contrast of 19 points.", "The absorption of a small sphere of it in water has no strong, clear peak between 0.5 and 5 eV, but rises to 63 μm² per μm³ by 5 eV. The sphere's plasmon needs ε₁ near −3.5 and a small ε₂.", "From 3.40 eV to 6.23 eV, ε₁ is negative for one polarisation and positive for another, and that is the widest of several such stretches. But to count as hyperbolic it has to be larger in size than ε₂ in both, and no such range is 0.05 eV wide. Within that stretch it comes nearest at 4.37 eV, where ε is −2.5 + 10i along a, 2.1 + 8.4i along b and −0.30 + 6.6i along c."]}, "run_times": {"this_property": ["r²SCAN single point with independent-particle optics (8 atoms, 320 k-points, 80-point k-mesh for the optics, 124 bands, k·p interpolation between the k-points): 2.0 min on 4 vCPUs (Intel Xeon)."]}}